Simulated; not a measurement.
{"formula": "La2YRhO6", "space_group": "P2_1/c", "property": "electronic permittivity and Born charges", "method": {"name": "HSE06 perturbation theory, with the ions held, on the structure from r²SCAN", "program": "dft", "known_error": "In our tests of HSE06 on 19 crystals without moments, the electronic permittivity was typically 2% from the measured one, and at worst 35% too low."}, "notes": ["The indices and the reflectance, at normal incidence, hold well below the gap and above the vibrations, and the polarisability is by Clausius and Mossotti's relation. A single permittivity is a mean over directions, and the single index and the reflectance follow from the mean electronic permittivity. The principal indices are listed lowest first, and the birefringence is their spread.", "Tensors have x along a and y in the plane of a and b, and a Born tensor is that of the atom at its site's listed position, with a row for each direction of the field. An element's sites are numbered in the structure's order.", "The structure's stability wasn't tested in HSE06.", "The remaining notes are on the crystal's structure and ground state.", "In our tests on compounds of Rh, Ir, Pd, Pt or Au with oxygen or a halogen, the gap in r²SCAN was typically 30 to 50% narrower than HSE06's, which may itself be too wide."], "structure": {"cell": {"a": 5.712, "b": 5.904, "c": 9.88, "beta": 124.25}, "sites": [["La", "4e", 0.2673, 0.0536, 0.7509], ["Y", "2a", 0, 0, 0], ["Rh", "2d", 0.5, 0, 0.5], ["O", "4e", 0.1536, 0.0382, 0.2612], ["O", "4e", 0.2649, 0.6949, 0.0554], ["O", "4e", 0.3678, 0.2098, 0.0563]], "relaxed_in": "r²SCAN", "starting_structure": "a calculated one from the Alexandria database"}, "values": {"electronic_permittivity": 4.76, "refractive_index": 2.18, "principal_refractive_indices": [2.162, 2.184, 2.197], "birefringence": 0.035, "reflectance_below_the_gap": 0.138, "electronic_polarisability_Å3_per_formula_unit": 18.3, "electronic_permittivity_tensor": [[4.77, 0, 0], [0, 4.82, 0], [0, 0, 4.67]], "born_charges_e": [{"site": "La", "mean": 4.19, "tensor": [[4.34, -0.3, -0.17], [-0.22, 4.27, 0.12], [0.02, 0.25, 3.95]]}, {"site": "Y", "mean": 4.27, "tensor": [[4.25, -0.3, 0.42], [0.08, 4.32, 0.12], [-0.13, 0.2, 4.25]]}, {"site": "Rh", "mean": 2.35, "tensor": [[2.33, -0.09, 0.11], [-0.17, 2.35, -0.07], [-0.02, 0, 2.36]]}, {"site": "O1", "mean": -2.52, "tensor": [[-2.44, -0.34, -0.25], [-0.35, -1.92, 0.12], [-0.24, 0, -3.2]]}, {"site": "O2", "mean": -2.5, "tensor": [[-2.73, 0.6, 0.06], [0.56, -2.72, 0.16], [0.18, 0.13, -2.04]]}, {"site": "O3", "mean": -2.48, "tensor": [[-2.46, -0.53, 0.09], [-0.55, -2.97, 0.31], [0.11, 0.34, -2.02]]}]}, "ground_state": {"method": "r²SCAN", "program": "dft", "energy_above_hull_meV_per_atom": 32, "magnetic_order": "none"}, "run_times": {"this_property": ["HSE06 single point (20 atoms, 18 k-points): 28 s on 16 vCPUs (Intel Xeon).", "HSE06 DFPT permittivity and Born charges with their ground state (20 atoms, 18 k-points, further k-points of its own for the field's response): 2.8 min on 16 vCPUs (Intel Xeon).", "Together these used 52 vCPU-minutes."]}}